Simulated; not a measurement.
{"formula": "Sr2Ga2Ge", "space_group": "C2/m", "property": "orbital make-up of the electronic states", "method": {"name": "r²SCAN, with Löwdin's projections of the states", "program": "our DFT code", "known_error": "In our tests on 61 crystals, our DFT code and VASP agreed within 0.05 eV on a centre and 1 point on a share nine times in ten, but another choice of orbitals often changes a share by 10 to 60% of itself, and typically moves a centre by 0.1 eV, or by 0.3 for an early metal's d and 0.7 for a metal's p."}, "notes": ["Our DFT code projects the states on free atoms' orbitals, made orthogonal by Löwdin's method, and our own script averages over energy, so counts and shares are approximate.", "A shell's centre is the mean energy of the middle 80% of its filled states, over all its element's atoms, and its marks are the means around their 10% and 90% points. Its count includes its share of the bonds, so a formally empty shell has one too.", "Energies are from the Fermi level, and states are counted down to −17 eV. A shell may have gaps between its marks, so its centre is a mean and needn't be a level. Weight in a distant band can pull a mark far out, and the centre too.", "Densities of states are of both spins, and are converged to about 5%, except beside narrow peaks and in dips. Those at the Fermi level are averaged over about 0.1 eV, so beside a steep edge they take in its tail.", "The rest of the states lies in shells that aren't named, such as most elements' outer s, or in no orbital, as between the atoms. Most metals' empty p shells aren't projected on, so their neighbours' counts and shares take in part of that weight.", "The empty d shell of Sr is projected on for the shares, and not for the counts.", "The d shell of Sr is wide enough to take in part of the neighbours' states, so its weight at the Fermi level can be too high."], "values": {"filled_shells": {"Ga 4s": {"electrons_per_atom": 1.3, "centre_eV": -6.35, "lower_mark_eV": -9.5, "upper_mark_eV": -3.0}, "Ga 4p": {"electrons_per_atom": 2.6, "centre_eV": -2.23, "lower_mark_eV": -7.0, "upper_mark_eV": -0.5}, "Ge 4s": {"electrons_per_atom": 1.3, "centre_eV": -8.94, "lower_mark_eV": -10.2, "upper_mark_eV": -4.7}, "Ge 4p": {"electrons_per_atom": 3.4, "centre_eV": -2.76, "lower_mark_eV": -6.5, "upper_mark_eV": -1.1}}, "states_at_the_fermi_level_per_eV_per_atom": 0.25, "mean_states_per_eV_per_atom_in_ranges_from_the_fermi_level": {"−1.5 to 0 eV": 0.42, "−0.3 to 0 eV": 0.28, "0 to 0.3 eV": 0.33, "0 to 1.5 eV": 0.5}, "shares_at_the_fermi_level_percent": {"Ga 4p": 41, "Sr 4d": 40, "Ge 4p": 11, "Ga 4s": 2, "Ge 4s": 1, "the rest": 5}, "states_at_the_fermi_level_per_eV_per_atom_of_its_element": {"Sr 4d": 0.25, "Ga 4s": 0.015, "Ga 4p": 0.25, "Ge 4s": 0.015, "Ge 4p": 0.13}}, "structure": {"cell": {"a": 12.101, "b": 4.245, "c": 11.467, "beta": 113.13}, "sites": [["Sr", "4i", 0.1028, 0, 0.3972], ["Sr", "4i", 0.2879, 0, 0.8557], ["Ga", "4i", 0.0271, 0, 0.9099], ["Ga", "4i", 0.3825, 0, 0.384], ["Ge", "4i", 0.4317, 0, 0.1836]], "relaxed_in": "r²SCAN", "starting_structure": "a calculated one from the Alexandria database"}, "ground_state": {"method": "r²SCAN", "program": "our DFT code", "energy_above_hull_meV_per_atom": 83, "magnetic_order": "none"}, "notes_on_the_results": {"notes": ["Within 1.5 eV of the Fermi level the density of states, per eV and atom and averaged over about 0.1 eV, is highest (0.67) at +0.75 eV. Within 1.5 eV of the Fermi level it is lowest (0.25) at the Fermi level."]}, "run_times": {"this_property": ["Our DFT code, r²SCAN single point with density of states, 2 runs (10 atoms, 9×9×9 k-mesh, 17×17×17 k-mesh for the density of states): 2.4 to 2.8 min each on 16 vCPUs (AMD EPYC).", "Of these, the runs added for the analysis of the shells (methods run: r²SCAN) used 38 vCPU-minutes.", "Of these, the runs added for the analysis of the Fermi level (methods run: r²SCAN) used 45 vCPU-minutes.", "A calculation may also rest on runs that weren't added for it."]}}